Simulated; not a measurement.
{"formula": "LaY4S6", "space_group": "Cmcm", "property": "Bader charges", "method": {"name": "r²SCAN, with Bader's analysis of the density", "program": "our DFT code", "known_error": "In our tests on over 100 crystals, our DFT code's and VASP's mean charges of an element differed by 0.01 e in the median, and by about 0.3 e at most, in perchlorates, where our DFT code's match a calculation with all the electrons."}, "notes": ["Sites are numbered by element in the order of the structure's list, and are given only where an element's atoms differ by 0.05 e or more.", "A Bader charge is not an oxidation state: in a salt it's usually smaller, and in an alloy it also counts how the atoms share the space.", "Our own script averages the atoms' charges, and gives any maximum of the density on a bond between two like atoms of a non-metal or metalloid to those atoms.", "Electrons between the atoms, as in an electride, count as an atom's unless the density has a maximum there."], "values": {"mean_charges_e": {"La": 1.87, "Y": 1.82, "S": -1.53}, "charges_of_unlike_sites_e": {"Y1": 1.86, "Y2": 1.78, "S1": -1.7, "S2": -1.34, "S3": -1.61, "S4": -1.44}, "mean_basin_volumes_Å3": {"La": 21.2, "Y": 15.1, "S": 28.3}}, "structure": {"cell": {"a": 3.914, "b": 12.897, "c": 19.899}, "sites": [["La", "4c", 0, 0.1563, 0.25], ["Y", "8f", 0, 0.0927, 0.6261], ["Y", "8f", 0, 0.3604, 0.5401], ["S", "4a", 0, 0, 0], ["S", "4c", 0, 0.8187, 0.25], ["S", "8f", 0, 0.2684, 0.0885], ["S", "8f", 0, 0.4544, 0.664]], "relaxed_in": "r²SCAN", "starting_structure": "a calculated one from the Alexandria database"}, "ground_state": {"method": "r²SCAN", "program": "our DFT code", "energy_above_hull_meV_per_atom": 14, "magnetic_order": "none"}, "run_times": {"this_property": ["Our DFT code, r²SCAN single point with Bader charges (22 atoms, 216 k-points): 27 s on 16 vCPUs (Intel Xeon)."]}}